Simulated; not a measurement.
{"formula": "CdZn4Se5", "space_group": "R3m", "property": "piezoelectric response", "method": {"name": "r²SCAN, from the Berry phases and stresses of strained cells, the Born charges and the vibrations at Γ, at 0 K", "program": "dft", "known_error": "In our tests of r²SCAN on three crystals like wurtzite, d₃₃ was 2 to 20% from the measured one, and a soft crystal's coefficients, or those whose electrons' and atoms' parts largely cancel, can be much further off."}, "notes": ["The coefficients are the independent ones of one domain, in Voigt's notation, with x along a and y in the plane of a and b. e is for a held strain, and d for a free crystal. Both change sign in the inverted crystal.", "The remaining notes are on the crystal's structure and ground state.", "The gap in r²SCAN is typically 20 to 30% too narrow, by our tests."], "caution": "Some of these results are doubtful; see the notes after them.", "values": {"largest_longitudinal_e_C_per_m2": 0.05, "largest_longitudinal_d_pC_per_N": 0.8, "largest_shear_d_pC_per_N": 1.7, "size_of_hydrostatic_d_pC_per_N": 0.1, "largest_longitudinal_g_mV_m_per_N": 8.9, "largest_thickness_coupling_k2_percent": 0.0, "largest_shear_thickness_coupling_k2_percent": 0.1, "largest_clamped_film_e31f_C_per_m2": 0.06, "largest_harvesting_figure_GPa": 0.04, "e_C_per_m2": {"e15": -0.04, "e22": -0.02, "e31": -0.02, "e33": 0.03}, "d_pC_per_N": {"d15": -1.6, "d22": -0.2, "d31": -0.3, "d33": 0.5}, "elastic_constants_GPa": {"C11": 101, "C12": 42.8, "C13": 38.2, "C33": 115, "C44": 21.5, "C14": -9.0}}, "structure": {"cell": {"a": 4.061, "c": 50.14}, "sites": [["Cd", "3a", 0, 0, 0], ["Zn", "3a", 0, 0, 0.1979], ["Zn", "3a", 0, 0, 0.4018], ["Zn", "3a", 0, 0, 0.5958], ["Zn", "3a", 0, 0, 0.7998], ["Se", "3a", 0, 0, 0.0526], ["Se", "3a", 0, 0, 0.2468], ["Se", "3a", 0, 0, 0.4507], ["Se", "3a", 0, 0, 0.6445], ["Se", "3a", 0, 0, 0.8487]], "relaxed_in": "r²SCAN", "starting_structure": "a calculated one from the Alexandria database"}, "ground_state": {"method": "r²SCAN", "program": "dft", "energy_above_hull_meV_per_atom": 17, "magnetic_order": "none"}, "notes_on_the_results": {"notes": ["The longitudinal e is largest in size along (x, y, z) = (0.00, 0.91, 0.42), at −0.05 C/m². Of that, +0.78 comes from the electrons with the atoms held, and −0.83 from the atoms' shifts.", "A plate's most nearly longitudinal thickness vibration has a coupling k² of under 0.1%, however the plate is cut. A shear thickness vibration's k² is up to 0.1%, with the normal along (x, y, z) = (0.00, −1.00, 0.05). Its motion is along (x, y, z) = (0.00, −0.08, 1.00), with an e of 0.04 C/m² in size and a stiffness at zero field of 21.3 GPa. The static permittivity along that normal is 9.8.", "In a film that its substrate holds in the plane, the transverse coefficient e₃₁,f, which is the charge on its faces for a stretch in the plane, is up to 0.06 C/m² in size, with the film's normal along (x, y, z) = (0.00, −0.85, 0.53). With that normal, e₃₁,f is +0.06 C/m² for a stretch along (x, y, z) = (0.00, 0.53, 0.85), against −0.02 for one across that. Of the +0.06, −0.70 comes from the electrons with the atoms held, and +0.76 from the atoms' shifts. The harvesting figure e₃₁,f²/ε is under 0.1 GPa.", "In size, the largest longitudinal d is 0.8 pC/N, along (x, y, z) = (0.00, 0.87, 0.48). The largest voltage coefficient g of a plate with electrodes on its faces, which is d over the free crystal's permittivity, both along its normal, is 8.9 mV m/N, along (x, y, z) = (0.00, 0.87, 0.48). The largest shear coefficient of any cut is 1.7 pC/N in size, with the field along a, and the shear in a plane that contains the field. The hydrostatic coefficient, which is the polarisation that an equal pressure on all sides gives, is 0.1 pC/N in size. For a field along the polar axis, in whichever sense gives the larger result, the least of the three principal strain coefficients is −0.3 pC/N. That is no further from zero than its error of 0.8 pC/N, so its sign isn't settled.", "No total e here reaches 0.1 C/m², and two programs' values can differ by 0.02 C/m², so e and the figures that follow from it are rough.", "The remaining notes are on the crystal's structure and ground state.", "Another structure of this formula, one from the Materials Project in space group I-4m2, lies 8 meV per atom below the crystal."]}, "run_times": {"this_property": ["r²SCAN DFPT Γ-point phonons, permittivity and Born charges with their ground state (10 atoms, 121 k-points, further k-points of its own for the field's response): 79 s on 16 vCPUs (AMD EPYC).", "r²SCAN single point with Berry-phase polarisation (10 atoms, 8×8×8 k-mesh): 50 s on 4 vCPUs (AMD EPYC).", "r²SCAN single point with Berry-phase polarisation, 4 runs (10 atoms, 8×8×8 k-mesh): 23 to 33 s each on 16 vCPUs (AMD EPYC), summing to 1.9 min.", "Together these used 55 vCPU-minutes."]}}